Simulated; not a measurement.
{"formula": "KIrTeO6", "space_group": "Imma", "property": "band gap", "method": {"name": "HSE06, without phonons or spin–orbit coupling", "program": "The DFT code (and the DFT code for the ground state's spin–orbit coupling)", "known_error": "In our one test on a magnet of a 4d or 5d metal HSE06's gap was about 2 eV wider than the measured one, and in 44 magnetic insulators of 3d metals it missed by 0.7 eV on average."}, "notes": ["Whether the gap is direct is judged in the zone of the magnetic cell, which is twice as large as the crystal's primitive cell and folds its bands.", "Spin–orbit coupling, which is left out, may change this gap.", "An atomic sphere holds only a third to three quarters of a 4d or 5d ion's spin.", "The remaining notes are on the crystal's structure and ground state.", "The magnetic orders were compared without spin–orbit coupling, which is strong on Ir, and can change which is lowest.", "r²SCAN can choose the wrong magnetic order, or give one to a crystal that really has none."], "caution": "Some of these results are doubtful; see the notes after them.", "structure": {"cell": {"a": 7.024, "b": 7.219, "c": 10.05}, "sites": [["K", "4e", 0, 0.25, 0.6255], ["Ir", "4c", 0.25, 0.25, 0.25], ["Te", "4a", 0, 0, 0], ["O", "4e", 0, 0.25, 0.3217], ["O", "4e", 0, 0.25, 0.9291], ["O", "16j", 0.2009, 0.0462, 0.1249]], "relaxed_in": "r²SCAN", "starting_structure": "a calculated one from the Alexandria database"}, "values": {"band_gap_eV": 1.4, "gap_type": "indirect", "least_direct_gap_eV": 1.51, "band_gap_with_spin_orbit_eV": null, "sizes_of_the_largest_moments_within_atomic_spheres_μB": {"Ir": 0.81}}, "ground_state": {"method": "r²SCAN", "program": "The DFT code, and the DFT code for spin–orbit coupling, in r²SCAN's locally collinear form", "energy_above_hull_meV_per_atom": 6, "band_gap_eV": 0.27, "band_gap_with_spin_orbit_eV": 0.31, "magnetic_order": "antiferromagnetic"}, "notes_on_the_results": {"notes": ["HSE06 can hold up moments and open a false gap in a compound of a 4d or 5d metal that is really a metal, as many ruthenates and molybdates are.", "HSE06 with spin–orbit coupling isn't set up here for magnets. The change that the coupling makes in r²SCAN would leave a gap of 1.42 eV, but what it does to this partly filled shell there needn't hold in HSE06.", "The remaining notes are on the crystal's structure and ground state.", "By the formula's charges, its Ir has four 5d electrons, and in an octahedron spin–orbit coupling usually leaves such an ion with no moment (J = 0). So the real crystal may well have no moments on Ir, and no order of them. In our tests K₂OsBr₆ and Ba₂YIrO₆ kept their moments even with the coupling, though both are really non-magnetic (Warzanowski et al., doi:10.1103/PhysRevB.108.125120, 2023; and Hammerath et al., arXiv:1707.06027, 2017).", "The two runs' gaps are 0.31 eV with the coupling and 0.29 eV without it. The gap with the coupling is given as it stands, so its difference from the ground state's own gap includes the change of PAW data.", "With spin–orbit coupling, Ir's spin density can point many ways within each atom, and r²SCAN has no unique form for that. The run with it takes the locally collinear form, which follows the spin's direction at each point. The gap and Ir's spin can depend strongly on that choice, and on the code. The projected form, which is the DFT code's default and takes only the spin along one axis, tends to give narrower gaps, and the multicollinear form wider ones. None is known to be the most accurate."]}, "run_times": {"this_property": ["HSE06 single point with band energies, 2 runs (36 atoms, 18 k-points, spin-polarised): 69 s (bands at 8 k-points) and 85 s (bands at 7 k-points) on 32 vCPUs (Intel Xeon)."]}}